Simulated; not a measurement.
{"formula": "Ni3GaB", "space_group": "P6_3/mmc", "property": "relaxed structure and formation energy", "method": {"name": "r²SCAN", "program": "dft", "known_error": "On alloys and other crystals with few anions or none in our tests, it missed measured formation enthalpies by 0.05 eV per atom and volumes by 1.5% on average. Its competing phases and elements may have used any of our builds. Put on one zero, their energies agreed within 0.13 meV per atom in nine of ten, but about one magnetic run in fifty ended in another state."}, "notes": ["A learned potential took the relaxation's first steps, and DFT finished it. No distortion of lower symmetry was looked for, except any that an order of spins or orbitals brings, so the crystal may be unstable against one.", "The hull is built from a list of measured and predicted phases of these elements, in the same method. Most of those were relaxed by a learned potential and then loosely by DFT, which in a few left the potential's cell as it was.", "In our tests the cohesive energies of 22 transition metals missed by 0.4 eV per atom on average, and a compound carries its elements' errors in proportion.", "The states at the Fermi level are averaged over about 0.1 eV.", "Our list of phases has no other structure of this formula, so none was compared."], "structure": {"cell": {"a": 5.487, "c": 3.974}, "sites": [["Ni", "6h", 0.8185, 0.637, 0.25], ["Ga", "2c", "1/3", "2/3", 0.25], ["B", "2a", 0, 0, 0]], "relaxed_in": "r²SCAN", "before_relaxation": {"source": "a calculated one from the Alexandria database", "space_group": "P6_3/mmc", "cell": {"a": 5.54, "c": 4.024}, "sites": [["Ni", "6h", 0.8189, 0.6378, 0.25], ["Ga", "2c", "1/3", "2/3", 0.25], ["B", "2a", 0, 0, 0]]}}, "values": {"formation_energy_eV_per_atom": -0.259, "energy_above_hull_meV_per_atom": 82, "cohesive_energy_eV_per_atom": 4.86, "band_gap_eV": 0.0, "states_at_fermi_level_per_eV_per_atom": 0.49, "unenhanced_sommerfeld_coefficient_mJ_per_K2_per_mol_of_atoms": 1.16, "density_g_per_cm3": 8.23, "volume_Å3_per_atom": 10.36, "magnetic_order": "none", "dimensions_of_bonding": 3, "is_polar": false, "nearest_neighbours_Å": {"B–B": 1.99, "Ni–B": 1.99, "Ni–Ga": 2.46}, "neighbours": {"Ni": "2 B at 1.99 Å (60° apart), 4 Ga (2 at 2.46 and 2 at 2.75 Å) and 6 Ni (2 at 2.50 and 4 at 2.63 Å)", "Ga": "12 Ni (6 at 2.46 and 6 at 2.75 Å) [anticuboctahedron]", "B": "2 B at 1.99 Å and 6 Ni at 1.99 Å"}, "shortest_distances_of_other_pairs_Å": {"Ga–Ga": 3.74}, "lowest_mixture_of_other_formulas": [{"formula": "Ni20Ga3B6", "space_group": "Fm-3m", "share_of_atoms": 0.436, "formation_energy_eV_per_atom": -0.319, "structure_is_from": "the Materials Project"}, {"formula": "Ni27Ga3B14", "space_group": "P2_1/m", "share_of_atoms": 0.345, "formation_energy_eV_per_atom": -0.314}, {"formula": "Ni2Ga3", "space_group": "P-3m1", "share_of_atoms": 0.219, "formation_energy_eV_per_atom": -0.426, "structure_is_from": "the Materials Project"}], "energy_above_that_mixture_meV_per_atom": 82}, "notes_on_the_results": {"notes": ["The formation energy is relative to ferromagnetic fcc Ni, α-Ga and α-rhombohedral B.", "No lower state came from starting with parallel spins."]}, "run_times": {"relaxation_and_ground_state": ["The learned potential PET-OMat, first guess at the structure, which DFT may not use (10 atoms): 9 s on 4 vCPUs (AMD EPYC).", "r²SCAN single point, 5 runs (10 atoms): from 8 s (441 k-points, light settings) to 13 s (1,053 k-points) on 4 vCPUs (AMD EPYC), summing to 54 s.", "r²SCAN relaxation (10 atoms, 441 k-points, 7 steps): 14 s on 4 vCPUs (AMD EPYC).", "r²SCAN single point with band energies (10 atoms, 490 k-points, bands at 185 k-points): 17 s on 4 vCPUs (AMD EPYC).", "Together these used 6.3 vCPU-minutes."]}}